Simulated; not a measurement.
{"formula": "K3MnCrO8", "space_group": "R3m", "property": "large polarons", "method": {"name": "r²SCAN, by Fröhlich's model and Feynman's solution of it, from the band masses, the Born charges and the vibrations at Γ", "program": "dft", "known_error": "In our tests on six simple semiconductors and halides, the electrons' coupling lay within 20% of the value that follows from measurements in five (listed by Devreese, arXiv:cond-mat/0004497) and was half of it in CuCl (whose measured phonon we took from memory), and holes, edges of d or f bands and compounds of Pb, Bi or Po weren't tested."}, "notes": ["Masses are in electron masses, at the polar phonons' energy from each band edge, and α is the Fröhlich coupling. The model leaves out short-range forces, which can trap a carrier whatever its α.", "Here k is in the reciprocal vectors of the cell that is given."], "caution": "Some of these results are doubtful; see the notes after them.", "structure": {"cell": {"a": 5.755, "c": 21.16}, "sites": [["K", "3a", 0, 0, 0], ["K", "3a", 0, 0, 0.1935], ["K", "3a", 0, 0, 0.4054], ["Mn", "3a", 0, 0, 0.6066], ["Cr", "3a", 0, 0, 0.7921], ["O", "3a", 0, 0, 0.5316], ["O", "3a", 0, 0, 0.8696], ["O", "9b", 0.1547, 0.8453, 0.7653], ["O", "9b", 0.1821, 0.8179, 0.2984]], "relaxed_in": "r²SCAN", "starting_structure": "a calculated one from the Materials Project"}, "values": {"electron_frohlich_coupling": 20.6, "electron_polaron_binding_meV": null, "electron_polaron_mass_m_e": null, "hole_frohlich_coupling": 8.55, "hole_polaron_binding_meV": null, "hole_polaron_mass_m_e": null, "mean_longitudinal_polar_phonon_meV": 26}, "ground_state": {"method": "r²SCAN", "program": "dft", "energy_above_hull_meV_per_atom": 8, "magnetic_order": "none"}, "notes_on_the_results": {"notes": ["ε∞ is 3.05 and ε₀ is 7.54, and 1/ε∞ − 1/ε₀, as a mean over directions, is 0.194. The longitudinal polar modes that screen most lie between 7 and 123 meV. One mean stands for them only roughly.", "Electrons, at the zone-boundary point k = (0.5, 0, 0.5): the conductivity mass is 19, and α uses ⟨√m⟩² = 20. Summed over the polar modes, α is 20.60, and with a mean phonon of 27 meV the length √(ħ/2mω) is 2.7 Å. The polaron is bound by 1280 meV, and its mass is 96000. With the band's anisotropy, the coupling adds to the polaron's mass, to first order, as α = 28.63 would in a round band. By direction and band, the masses run from about 5.2 to 80 or more, so one mass stands for them only roughly. The polaron's binding and mass count as no value, since so strongly coupled a carrier may well trap itself and hop, which a large polaron's model doesn't describe. Many carriers would lie further from the edge than the band was followed, so the conductivity mass and the polaron's mass are rough.", "Holes, at Γ: the conductivity mass is 2.8, and α uses ⟨√m⟩² = 3.8. Summed over the polar modes, α is 8.55, and with a mean phonon of 27 meV the length √(ħ/2mω) is 6.0 Å. The polaron is bound by 291 meV, and its mass is 410. With the band's anisotropy, the coupling adds to the polaron's mass, to first order, as α = 12.16 would in a round band. By direction and band, the masses run from about 1.8 to 92 or more, so one mass stands for them only roughly. The polaron's binding and mass count as no value, since so strongly coupled a carrier may well trap itself and hop, which a large polaron's model doesn't describe. The conductivity mass and the polaron's mass are unsure, since they depend on how the band is interpolated and averaged between the calculated directions.", "Each band within 0.12 eV of an edge is calculated out to 0.4 Å⁻¹ from it, and interpolated smoothly between the calculated directions. The conductivity mass is from the carriers' mean squared speed in those bands, by Boltzmann's weights. Their kT is set to two fifths of the phonons' energy, so that a parabolic band's current would be carried at that energy.", "For the coupling and the range of masses, a band is taken as a parabola in each direction, which understates α and the polaron's mass where it flattens further out. Where it doesn't reach the phonons' energy, the parabola is fitted where it comes nearest to that, and is rough. In the coupling, a split-off band counts by its Boltzmann factor at 300 K, or is left out if it's over 0.04 eV away and flat in some direction. A polaron's mass is the conductivity mass times the factor that Feynman's whole solution gives for the ellipsoid that best fits its band.", "With so narrow a calculated gap, ε∞ and a light band's mass can be far off, and the polarons' values with them.", "The remaining notes are on the crystal's structure and ground state.", "At its size, the gap in r²SCAN is typically 20 to 40% too narrow, by our tests, and can be under half the real one."]}, "run_times": {"this_property": ["r²SCAN DFPT Γ-point phonons, permittivity and Born charges with their ground state (13 atoms, 128 k-points, further k-points of its own for the field's response): 52 s on 16 vCPUs (AMD EPYC).", "r²SCAN single point with band energies (13 atoms, 4×4×4 k-mesh, bands at 98 k-points): 11 s on 16 vCPUs (AMD EPYC).", "r²SCAN single point with band energies, 4 runs (13 atoms, 4×4×4 k-mesh): from 13 s (bands at 6 k-points) to 24 s (bands at 56 k-points) on 4 vCPUs (AMD EPYC), summing to 63 s.", "r²SCAN single point with band energies, 6 runs (13 atoms, 4×4×4 k-mesh): from 8 s to 26 s (both of those: bands at 11 k-points) on 4 vCPUs (Intel Xeon), summing to 1.7 min.", "Together these used 28 vCPU-minutes."]}}